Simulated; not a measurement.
{"formula": "Cd5TeS4", "space_group": "R3m", "property": "surface energy and band edges", "of": {"face": "(1 1 -2 3)", "terminations": ["Te, with Cd at 0.15 Å beneath it as cut", "Cd, with S at 0.10 Å, Cd at 0.40 Å, S at 0.50 Å, Cd at 0.80 Å, S at 0.90 Å, Cd at 1.21 Å and S at 1.30 Å beneath it as cut"]}, "method": {"name": "r²SCAN+rVV10 on a slab, with HSE06 for the band edges that are marked so", "program": "dft", "known_error": "We haven't tested such a face's values against measurement."}, "notes": ["The slab's two sides differ, so its energy and stress are their means, and any pair of numbers is in the order of the terminations.", "The slab is bare and stoichiometric. A learned potential (PET-OMat) chose its cut and starting positions, from which r²SCAN+rVV10 relaxed it, with its middle held. A reconstruction may have been missed.", "The remaining notes are on the crystal's structure and ground state.", "With spin–orbit coupling a gap in r²SCAN+rVV10 is usually too narrow, so it needn't be nearer the real one than the gap without."], "caution": "Some of these results are doubtful; see the notes after them.", "values": {"mean_surface_energy_J_per_m2": 0.54, "ionisation_energy_eV": null, "electron_affinity_eV": null, "mean_tensile_surface_stress_averaged_over_directions_N_per_m": 0.1, "outer_atoms_move_out_from_slab_middle_A": [{"Te": 1.01}, {"Cd": -1.09}]}, "structure": {"cell": {"a": 4.226, "c": 51.896}, "sites": [["Cd", "3a", 0, 0, 0], ["Cd", "3a", 0, 0, 0.1909], ["Cd", "3a", 0, 0, 0.3966], ["Cd", "3a", 0, 0, 0.5883], ["Cd", "3a", 0, 0, 0.7938], ["Te", "3a", 0, 0, 0.6425], ["S", "3a", 0, 0, 0.0485], ["S", "3a", 0, 0, 0.2399], ["S", "3a", 0, 0, 0.4456], ["S", "3a", 0, 0, 0.8427]], "relaxed_in": "r²SCAN+rVV10", "starting_structure": "a calculated one from the Alexandria database", "slab": {"atoms": 80, "thickness_A": 16.8, "surface_cell": {"a": 7.32, "b": 17.47, "gamma": 94.0}}}, "ground_state": {"method": "r²SCAN+rVV10", "program": "dft", "energy_above_hull_meV_per_atom": 33, "magnetic_order": "none"}, "notes_on_the_results": {"notes": ["Once relaxed, the slab seems to have an electric field inside, which tilts its levels from one face to the other. So its levels are unreliable, and aren't given as values.", "Relaxing moves Cd atoms by up to 1.3 Å, so the values are of a face that has rearranged, and may no longer end as it was cut.", "The cut breaks 6.3 Cd–S (2.56 Å) and 2.4 Cd–Te (2.74 to 2.81 Å) bonds per nm², for the two new faces together.", "The values leave out spin–orbit coupling, which takes the crystal's gap from 0.15 to 0.00 eV, and can move both band edges. If it inverts the bands, the real face may have states that cross the gap.", "Another cut of this face, which the learned potential puts about as low or lower, wasn't calculated to the end or failed a check.", "The remaining notes are on the crystal's structure and ground state.", "Another structure of this formula, one from the Materials Project in space group I-4m2, lies 10 meV per atom below the crystal.", "In r²SCAN+rVV10, a gap as narrow as this crystal's is often half the real one, or less."]}, "run_times": {"this_property": ["The learned potential PET-OMat, first guess at the structure, which DFT may not use (10 atoms): 8 s on 4 vCPUs (Intel Xeon).", "The learned potential PET-OMat, screening and relaxations of candidate slabs, 3 runs (at most 128 atoms): from 46 s (1 face) to 5.6 min (15 faces) on 16 vCPUs (AMD EPYC), summing to 7.9 min.", "r²SCAN+rVV10 relaxation in a fixed cell, 7 runs (cell with vacuum): from 61 s (50 atoms, 6 k-points, 4 steps) to 4.2 min (80 atoms, 15 k-points, 4 steps) on 16 vCPUs (AMD EPYC), summing to 17 min.", "r²SCAN+rVV10 single point, 17 runs: from 12 s (10 atoms, 112 k-points) to 5.5 min (80 atoms, 32 k-points, cell with vacuum) on 16 vCPUs, summing to 29 min.", "r²SCAN+rVV10 single point, 2 runs (10 atoms): 30 s (128 k-points) and 44 s (136 k-points) on 4 vCPUs (AMD EPYC).", "r²SCAN+rVV10 single point (160 atoms, 16 k-points, cell with vacuum): 10 min on 32 vCPUs (AMD EPYC).", "r²SCAN+rVV10 single point with band energies, 3 runs (80 atoms, cell with vacuum): from 3.6 min (7 k-points, bands at 15 k-points) to 8.4 min (32 k-points, bands at 17 k-points) on 16 vCPUs (AMD EPYC), summing to 16 min.", "r²SCAN+rVV10 single point with band energies, 2 runs (10 atoms, bands at 1 k-point): 13 s (64 k-points) and 16 s (100 k-points) on 4 vCPUs (AMD EPYC).", "HSE06 single point, 4 runs: from 24 s (10 atoms, 64 k-points) to 10 min (50 atoms, 6 k-points, cell with vacuum) on 16 vCPUs (AMD EPYC), summing to 18 min.", "HSE06 single point with band energies (10 atoms, 64 k-points, bands at 3 k-points): 55 s on 16 vCPUs (AMD EPYC).", "Together these used 29 vCPU-hours.", "These runs were for 4 cuts of its faces together."]}}